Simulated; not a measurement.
{"step": "OOH* → OH* + O*", "face": "Ir(111)", "about": "Part of a network of reactions for the thermal atomic layer deposition of Ir on itself. The slab was cut from the crystal at rev-vdW-DF2's lattice (a = 3.859 Å), and is 11.1 Å thick, with its lowest 67% of atoms held. In rev-vdW-DF2's tests of this slab with Cl, CO and an adatom, a finer k-mesh than the energies' moved an energy of adsorption by up to 0.02 eV (1.0%), a wider cell (where the site was the same) by 0.05 eV (2.3%), and more held layers by 0.06 eV (2.9%), where the percentages are of those energies' mean size.", "method": "Plane-wave PAW DFT in our DFT code. rev-vdW-DF2 made the structures and vibrations, from starts that learned potentials proposed, and r²SCAN+rVV10, optB88-vdW and RPBE are single points on those structures. optB88-vdW is close kin to rev-vdW-DF2, so their agreement shows little, and RPBE has no dispersion, so it binds large fragments too weakly. A star marks what is adsorbed. Each fragment is alone in its cell on a clean face, where a film that grows is crowded and rough. Energies are electronic, with no zero-point energy unless they say so. The slab is Ir96, with its lowest 64 atoms held, in a cell of 1.03 nm² by 27.5 Å, with a dipole correction. Its k-mesh is 2×2 shifted for structures and 3×3 shifted for energies, which are extrapolated from a Gaussian smearing of 0.2 eV. Each energy had a search for lower electronic states. rev-vdW-DF2's also tested for a magnet, and the other methods have spin only where it found one. Wavenumbers are with the slab held still, so by the reduced mass the stretch of a bond to one of its atoms is too low, by up to about half where that atom is much the lighter. Reactants and products are each at their lowest found, and apart, from runs that aren't among those timed here. Atoms count as bonded within 1.22 times the sum of their covalent radii plus 0.1 Å, and hollows of different stacking aren't told apart.", "search": "The learned potential PET-MAD began 18 scans and 40 guesses with the bonds half made, and refined the lowest, which it also tried at 24 other places. Another learned potential climbed from 32 copies of the lowest tops. DFT tried 3 of the lowest paths, and a lower one may exist. Moves between sites and conformers are taken to be faster than the step. One calculator jumped between all these structures, which is the likely cause of any warning on its trajectory's energy.", "known_errors": ["Against 15 barriers of small molecules on Ru, Rh, Ir and NiAl, derived from measurements (three are those of functionals that match molecular beams, one of them RPBE), the mean absolute error was 0.41 eV (46% of the mean size) in rev-vdW-DF2, 0.50 (55%) in r²SCAN+rVV10, 0.35 (39%) in optB88-vdW and 0.16 (18%) in RPBE. On average rev-vdW-DF2 put the 7 from the gas 0.56 eV (77%) too low, the 5 splittings on the surface 0.29 eV (31%) too low and the 3 recombinations 0.28 eV (22%) too high. In rev-vdW-DF2, 29 differences between them of over 0.2 eV (0.87 on average) were 58% off, and 86% had the right sign. So rev-vdW-DF2 missed our pass mark (0.2 eV and 25%, with differences under 50% off and 85% right in sign). RPBE met it. Trends between faces are barely tested. No measured case had a halogen, a precursor or a large ligand, or was on Mo or a silicide.", "A random 162 steps were searched again on PET-MAD alone, about three times as hard and from another seed. In rev-vdW-DF2 its top was over 0.1 eV lower (about 14% of a typical barrier) in 24, and that much higher in 11. Only 10 of the lower ones were converged saddles that lead to the products, and those were at most 0.5 eV lower.", "As a test of the program alone, VASP made r²SCAN+rVV10 single points on the same structures for 1099 steps of smaller fragments without spin. Its barriers differed from our DFT code's by a mean 0.004 eV (0.6% of their mean size), and by at most 0.03."], "outcome": "In DFT a rough band between a minimum of the reactants and one of the products showed no saddle above both, so the top is the highest minimum on it.", "top_above_the_reactants_eV": {"rev-vdW-DF2": 0.0, "r²SCAN+rVV10": 0.0, "optB88-vdW": 0.0, "RPBE": 0.0, "range": "0.00 eV, of values near zero (0.00 eV without RPBE)"}, "reaction_energy_eV": {"rev-vdW-DF2": -2.59, "r²SCAN+rVV10": -2.83, "optB88-vdW": -2.56, "RPBE": -2.28, "range": "0.55 eV, 21% of their mean size (0.27 eV without RPBE)", "signs": "agree"}, "rates": {"about": "By transition-state theory, at kT/h over the highest in free energy of the top and the two sides, with no tunnelling, diffusion or count of equivalent paths. Where two fragments meet, a constant is per site, and is to be multiplied by both coverages. The adsorbate's atoms vibrate harmonically on a rigid slab, with imaginary modes and those under 50 cm⁻¹ raised to that, which understates the entropy of what is loosely bound.", "°C": [200, 300, 400], "forward": "In every method its free energy only falls, so it's at the theory's ceiling of kT/h, about 1e13 per s.", "backward": {"rev-vdW-DF2_zero_point_change_to_the_top_eV": -0.02, "rev-vdW-DF2_prefactor_over_the_top_at_300_°C_per_s": "3.6e+14", "log10_rate_constant_per_s": {"rev-vdW-DF2": [-13.1, -8.1, -4.7], "r²SCAN+rVV10": [-15.5, -10.2, -6.4], "optB88-vdW": [-12.7, -7.8, -4.4], "RPBE": [-9.7, -5.4, -2.3], "range": [5.8, 4.8, 4.1], "range_without_RPBE": [2.8, 2.4, 2.0]}}}, "in_rev-vdW-DF2": {"apart": {"OOH*": "O to 1 Ir", "OH*": "O to 2 Ir", "O*": "O to 3 Ir"}, "along_the_path": {"before": {"eV_against_the_top_on_the_structures_mesh": 0.0, "parting_O1–O2_Å": 1.47, "bonded": "O to 1 Ir"}, "top": {"eV_against_the_top_on_the_structures_mesh": 0.0, "parting_O1–O2_Å": 1.47, "bonded": "O to 1 Ir"}, "after": {"eV_against_the_top_on_the_structures_mesh": -1.66, "parting_O1–O2_Å": 2.69, "bonded": "O to 1 Ir (×2)"}}, "at_the_top": {"bonds_to_the_slab_Å": {"O1–Ir(s)": [1.94]}, "own_bonds_Å": {"O1–O2": 1.47, "O2–H3": 0.98}, "bader_charge_e": -0.4, "bader_charges_e": {"O1": -0.4, "O2": -0.56, "H3": 0.56}, "work_function_eV": {"clean": 5.75, "with_it": 5.26}, "d_band_centre_of_the_bonded_atoms_when_clean_eV": -2.13, "largest_move_of_a_slab_atom_Å": 0.12, "wavenumbers_cm-1": "44i 68 137 179 269 492 709 1263 3550", "structure_Å": "O1 0.00 0.00 2.05; O2 0.01 -1.37 2.60; H3 0.00 -1.16 3.56; Ir(s) -0.02 0.01 0.12"}}, "run_times": ["a search for a fragment's poses with the learned potential PET-MAD (99 atoms): 360 s on 16 vCPUs (AMD EPYC).", "a search for a step's saddles with the learned potential PET-MAD (99 atoms): 2,597 s on 16 vCPUs (AMD EPYC).", "rev-vdW-DF2 search for a saddle and its ends in our DFT code, with the learned potential PET-MAD choosing the steps, 2 runs (99 atoms): 165 to 2,902 s each on 16 vCPUs (AMD EPYC).", "rev-vdW-DF2 relaxation of a slab in our DFT code (96 atoms): 58 s on 16 vCPUs (AMD EPYC).", "rev-vdW-DF2 single point on a slab in our DFT code, with a search for lower electronic states, 3 runs (96 to 99 atoms): 30 to 774 s each on 16 vCPUs (AMD EPYC).", "r²SCAN+rVV10 single point on a slab in our DFT code, with a search for lower electronic states, 2 runs (96 to 99 atoms): 206 to 312 s each on 16 vCPUs (AMD EPYC).", "optB88-vdW single point on a slab in our DFT code, with a search for lower electronic states, 2 runs (96 to 99 atoms): 52 to 96 s each on 16 vCPUs (AMD EPYC).", "RPBE single point on a slab in our DFT code, with a search for lower electronic states, 2 runs (96 to 99 atoms): 39 to 82 s each on 16 vCPUs (AMD EPYC).", "searches for saddles and their ends with a learned potential, and not DFT (99 atoms): 23 s on one shared H100.", "rev-vdW-DF2 force constants of an adsorbate by finite differences in our DFT code (99 atoms): 521 s on 16 vCPUs (AMD EPYC)."]}